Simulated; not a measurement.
{"formula": "NiMn2O4", "space_group": "Fdd2", "property": "band gap", "method": {"name": "HSE06, without phonons or spin–orbit coupling", "program": "dft", "known_error": "In our tests on 44 magnetic insulators of 3d metals, HSE06 missed the measured gap, mostly an edge of absorption, by 0.7 eV on average, and was usually too wide."}, "notes": ["HSE06's band edges were sought on its k-mesh, at points where the ground state's bands lie at or near their edges, and where its own levels pointed to a narrower gap. So a place that symmetry doesn't fix is usually taken from those bands, and is only rough.", "Excitations within a partly filled d shell can absorb light far below this gap.", "Coordinates of k are in the reciprocal axes of the conventional cell.", "The remaining notes are on the crystal's structure and ground state.", "r²SCAN+U can choose the wrong magnetic order, or give one to a crystal that really has none."], "values": {"band_gap_eV": 2.87, "gap_type": "indirect", "valence_top_at": "near k = (0.6, 0.38, 0.07)", "conduction_bottom_at": "near k = (1, 0.5, 0)", "least_direct_gap_eV": 2.95, "least_direct_gap_at": "near k = (0.92, 0.5, 0)", "sizes_of_the_largest_moments_within_atomic_spheres_μB": {"Mn": 3.31, "Ni": 1.69}}, "structure": {"cell": {"a": 8.3, "b": 9.401, "c": 7.722}, "sites": [["Ni", "8a", 0, 0, 0], ["Mn", "16b", 0.1168, 0.127, 0.6083], ["O", "16b", 0.0999, 0.115, 0.3593], ["O", "16b", 0.1152, 0.3798, 0.1059]], "relaxed_in": "r²SCAN+U (U = 2.4 eV on Ni and 1.7 eV on Mn)", "starting_structure": "a calculated one from the Materials Project"}, "ground_state": {"method": "r²SCAN+U", "program": "dft", "energy_above_hull_meV_per_atom": 68, "band_gap_eV": 1.49, "magnetic_order": "antiferromagnetic"}, "notes_on_the_results": {"notes": ["The remaining notes are on the crystal's structure and ground state.", "The crystal lies 68 meV per atom above another structure of this formula, one built by analogy with a form of NiAl₂O₄, in space group P4_122."]}, "run_times": {"this_property": ["HSE06 single point with band energies (14 atoms, 4×4×4 k-mesh, bands at 4 k-points, spin-polarised): 82 s on 16 vCPUs (Intel Xeon)."]}}